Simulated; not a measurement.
{"material": "amorphous SiO₂/largely crystalline HfO₂ with an oxide layer of W, at 3.6×10¹⁴ cations/cm²", "family": "thinner and thicker dipole layers between amorphous silica and largely crystalline hafnia", "design": {"dopant": "W", "codopant": null, "share": 50, "cations": 4}, "added_cations_1e14_per_cm2": {"W": 3.63}, "method": "Learned potentials made this structure. NEP89 quenched the two films, and PET-MAD relaxed them, and then, with every mass set to 25 u, melted the middle of the stack at 5000 K, held it at 3200 K for 4.5 ps, cooled it to 1400 K in 9 ps and then to 100 K, and relaxed it. r²SCAN at 500 eV (PAW, Γ point, dipole correction) then relaxed it for up to 12 steps, towards 0.12 eV/Å. Atoms tagged 0 stayed where the potentials put them, and those tagged 2 moved as one body. The undoped stacks' and crystalline oxides' values were calculated beforehand in the DFT code, with the same PAW files. A threshold shift is the vacuum step of a blank, which is the same stack with a layer of HfO₂, less this stack's. The blank's layer has as many cations as this one. What HSE06 adds to the blank is taken from a blank with eight. No cell was tested for whether bonds still join the silica to the hafnia.", "check_against_measurements": "At this dose the method failed its check. With La, Al and Y, mean shifts from the blank were 0.165 V off, where predicting no shift gives 0.166, though the three came out in the measured order. From the stack with no layer, which wasn't the check's zero, they were 0.05 V off. The measured values were interpolated or scaled from other doses, and the other elements and quantities are unchecked at this one. No measured shift was compared for W.", "limits": "There is no silicon channel, gate metal or fixed charge, and the layer was put at the interface by hand. The potentials have no explicit long-range electrostatics. PET-MAD's energies favour large dipoles more than r²SCAN's do, so it probably exaggerates differences between layers. The slab's free faces can set its gap. The melt's height is fixed by an assumed volume for each oxide, which the added thickness mostly repeats.", "note": "This is one small glass. Its step scatters from glass to glass by 0.6 to 1.2 V, depending on the layer, so only the mean of many is a prediction. A state's shares are as the DFT code divides it among the atoms, and another division would give other shares.", "zero_of_the_shifts": "The blank only adds HfO₂ to HfO₂, which should shift nothing, yet its vacuum step lies 0.21 ± 0.05 V from that of the stack with no layer, for an unknown cause. So the zero of these shifts is unsure by about that much, and those from the blank were mostly more negative than the measured ones. This layer's mean shift is negative from the blank and positive from the stack with no layer, so the calculation doesn't show which way it moves a threshold.", "threshold_shift_of_all_cells_V": {"mean": -0.189, "standard_error": 0.075, "cells": 126, "mean_from_the_stack_with_no_layer": 0.023}, "r2SCAN": {"vacuum_step_hafnia_less_silica_eV": -0.732, "slab_gap_eV": 2.511, "highest_filled_state_shares": {"O": 0.94, "Si": 0.0, "Hf": 0.06, "W": 0.0}, "lowest_empty_state_shares": {"O": 0.38, "Si": 0.04, "Hf": 0.0, "W": 0.58}, "threshold_shift_V": -0.639, "largest_force_left_eV_per_angstrom": 0.514, "dopants": {"W": {"effective_coordination_number": 4.0, "oxygen_bond_angstrom": 1.795, "share_of_its_oxygens_on_Si": 0.25, "share_of_its_oxygens_on_Hf": 0.5}}, "Si_O_Si_bridges": 45, "oxygens_on_one_Si": 6, "O_O_bonds": 0}, "structure_from_the_learned_potentials": {"cell_angstrom": [10.5, 10.5, 29.0], "elements": "O O O O O O O O O Si O O Si Si O Si Si Si O O O O O O O Si O O O O O Si O O O O O O O O O O Si Si Si O Si O O O Si O O O Si Si O O Si Si Si O Si O Si Si O O Si O Si Si O Hf O O O O O O O Hf Hf O O O Hf Hf O Hf O O O Hf Hf O Hf O O O Hf O O O O O O Hf O O O O Hf O O Hf O Hf Hf O O O O Hf O Hf O O O O O Hf O Hf Hf O Hf Hf O Hf O Hf O O O W O W O O O O O O O W W O O O", "tags": "1001000100101011101011011101100011011110001100100000001011101111101100002221211212211121211222111111121212112122211111221221121112222212212221221111111111111111", "positions_angstrom": [[3.534, 1.61, 10.422], [7.977, 2.748, 7.056], [0.426, 9.484, 7.638], [0.514, 3.951, 14.065], [2.584, 2.646, 5.928], [4.185, 0.449, 6.389], [9.515, 9.741, 5.451], [1.597, 5.689, 10.053], [2.039, 4.202, 7.954], [7.746, 1.691, 8.251], [10.255, 9.717, 12.308], [6.371, 1.012, 7.794], [2.315, 0.855, 9.653], [0.568, 9.525, 6.012], [8.105, 8.056, 11.883], [5.318, 5.08, 9.915], [1.513, 6.61, 11.355], [9.56, 9.828, 8.426], [6.859, 10.395, 10.204], [1.297, 8.131, 5.514], [8.419, 6.083, 10.375], [2.73, 7.661, 11.387], [8.597, 4.931, 5.814], [6.669, 7.938, 9.736], [7.611, 2.249, 9.785], [3.717, 3.051, 14.484], [0.085, 3.268, 6.426], [1.51, 0.285, 17.844], [5.895, 6.09, 11.114], [8.351, 9.051, 7.67], [9.152, 0.88, 8.256], [5.559, 10.349, 7.047], [3.714, 2.587, 12.935], [0.093, 7.321, 11.459], [2.138, 6.81, 7.69], [0.99, 1.09, 10.621], [9.602, 9.221, 9.908], [9.839, 1.256, 15.458], [4.66, 3.868, 10.736], [9.245, 4.48, 8.398], [2.243, 1.184, 8.081], [7.773, 6.522, 7.765], [9.585, 8.56, 11.374], [1.621, 5.185, 14.12], [9.147, 3.828, 6.89], [1.614, 5.299, 5.631], [4.432, 2.475, 11.474], [8.038, 7.598, 5.429], [1.598, 0.23, 5.678], [6.657, 4.666, 9.025], [1.607, 3.85, 6.436], [4.051, 5.562, 8.948], [10.165, 6.702, 6.794], [6.602, 9.758, 5.908], [7.164, 1.264, 10.993], [1.216, 6.734, 6.355], [2.546, 9.744, 9.738], [1.702, 5.663, 12.623], [5.796, 9.264, 9.782], [2.69, 1.112, 6.511], [7.222, 7.036, 10.935], [1.453, 6.28, 15.273], [0.911, 0.387, 12.111], [4.718, 9.264, 11.013], [3.111, 9.196, 11.152], [8.066, 5.465, 8.946], [5.843, 1.756, 11.756], [8.327, 0.991, 12.093], [8.619, 6.443, 6.392], [5.19, 9.317, 8.279], [2.451, 5.576, 8.702], [8.099, 9.102, 6.058], [5.571, 3.978, 21.754], [4.101, 7.479, 23.141], [2.806, 2.232, 23.516], [9.651, 9.08, 16.589], [5.248, 9.228, 23.567], [7.126, 5.82, 19.908], [3.599, 8.42, 15.744], [8.101, 3.98, 21.564], [5.75, 4.546, 13.356], [6.688, 5.728, 22.045], [1.437, 2.232, 22.042], [1.78, 2.335, 19.924], [6.511, 3.94, 17.993], [2.468, 4.938, 17.557], [1.438, 9.23, 22.039], [2.856, 4.012, 19.378], [10.499, 2.228, 23.568], [7.865, 0.567, 19.38], [9.434, 6.349, 16.183], [2.807, 9.233, 23.514], [2.805, 5.735, 23.515], [4.101, 0.478, 23.144], [8.128, 3.692, 19.432], [3.963, 2.33, 18.569], [5.532, 2.222, 17.305], [6.315, 8.95, 16.312], [6.724, 2.194, 20.013], [10.066, 7.274, 18.766], [8.213, 7.882, 15.949], [2.851, 7.48, 21.557], [4.379, 7.363, 17.964], [5.246, 5.728, 23.567], [4.515, 0.557, 16.232], [8.056, 5.731, 23.521], [9.142, 2.052, 19.139], [0.368, 9.145, 18.098], [0.321, 3.981, 21.755], [6.908, 9.193, 19.936], [0.322, 7.481, 21.754], [10.5, 9.23, 23.567], [9.352, 7.48, 23.147], [3.084, 4.582, 14.587], [5.149, 5.643, 16.244], [0.208, 5.78, 17.522], [2.44, 2.119, 15.118], [5.854, 5.857, 18.307], [4.1, 3.978, 23.145], [8.101, 0.48, 21.562], [1.87, 9.123, 19.863], [8.057, 2.232, 23.522], [8.103, 7.479, 21.563], [2.731, 0.619, 19.296], [1.696, 5.729, 19.904], [6.689, 2.23, 22.047], [7.702, 4.025, 15.339], [9.351, 9.595, 19.326], [7.398, 1.394, 14.526], [2.851, 0.481, 21.558], [5.573, 0.48, 21.755], [9.354, 0.479, 23.145], [0.322, 0.48, 21.751], [1.436, 5.732, 22.041], [8.258, 7.73, 19.508], [5.248, 2.229, 23.571], [6.689, 9.23, 22.044], [2.898, 7.297, 19.453], [5.575, 7.479, 21.754], [9.351, 3.98, 23.148], [8.057, 9.233, 23.52], [3.192, 6.438, 16.371], [2.849, 3.98, 21.56], [10.498, 5.73, 23.569], [0.348, 1.367, 13.281], [8.758, 0.606, 13.91], [0.48, 3.461, 16.622], [6.411, 5.059, 14.862], [6.828, 0.853, 17.685], [4.226, 9.848, 18.562], [7.344, 7.199, 17.758], [4.981, 3.034, 15.467], [1.795, 7.466, 17.675], [9.584, 4.72, 18.661], [2.371, 10.13, 12.299], [0.651, 2.502, 15.205], [4.69, 9.4, 16.812], [8.415, 9.439, 14.326], [4.303, 5.47, 19.584], [7.158, 6.689, 14.573]]}, "structure_after_r2SCAN": {"cell_angstrom": [10.5, 10.5, 29.0], "elements": "O O O O O O O O O Si O O Si Si O Si Si Si O O O O O O O Si O O O O O Si O O O O O O O O O O Si Si Si O Si O O O Si O O O Si Si O O Si Si Si O Si O Si Si O O Si O Si Si O Hf O O O O O O O Hf Hf O O O Hf Hf O Hf O O O Hf Hf O Hf O O O Hf O O O O O O Hf O O O O Hf O O Hf O Hf Hf O O O O Hf O Hf O O O O O Hf O Hf Hf O Hf Hf O Hf O Hf O O O W O W O O O O O O O W W O O O", "tags": "1001000100101011101011011101100011011110001100100000001011101111101100002221211212211121211222111111121212112122211111221221121112222212212221221111111111111111", "positions_angstrom": [[3.485, 1.585, 10.371], [7.977, 2.748, 7.056], [0.426, 9.484, 7.638], [0.52, 3.903, 13.985], [2.584, 2.646, 5.928], [4.185, 0.449, 6.389], [9.515, 9.741, 5.451], [1.522, 5.695, 9.998], [2.039, 4.202, 7.954], [7.746, 1.691, 8.251], [10.182, 9.786, 12.306], [6.371, 1.012, 7.794], [2.292, 0.79, 9.626], [0.568, 9.525, 6.012], [8.103, 8.049, 11.862], [5.311, 5.067, 9.921], [1.508, 6.581, 11.328], [9.56, 9.828, 8.426], [6.891, 10.342, 10.228], [1.297, 8.131, 5.514], [8.431, 6.075, 10.371], [2.771, 7.576, 11.295], [8.597, 4.931, 5.814], [6.655, 7.893, 9.723], [7.615, 2.203, 9.817], [3.63, 2.874, 14.432], [0.085, 3.268, 6.426], [1.528, -0.155, 17.767], [5.91, 6.055, 11.133], [8.351, 9.051, 7.67], [9.152, 0.88, 8.256], [5.559, 10.349, 7.047], [3.596, 2.495, 12.865], [0.127, 7.356, 11.532], [2.138, 6.81, 7.69], [0.951, 0.981, 10.555], [9.613, 9.186, 9.896], [9.616, 1.148, 15.201], [4.626, 3.842, 10.702], [9.245, 4.48, 8.398], [2.243, 1.184, 8.081], [7.773, 6.522, 7.765], [9.591, 8.576, 11.388], [1.65, 5.103, 14.029], [9.147, 3.828, 6.89], [1.614, 5.299, 5.631], [4.352, 2.448, 11.429], [8.038, 7.598, 5.429], [1.598, 0.23, 5.678], [6.657, 4.666, 9.025], [1.607, 3.85, 6.436], [4.051, 5.562, 8.948], [10.165, 6.702, 6.794], [6.602, 9.758, 5.908], [7.103, 1.231, 11.015], [1.216, 6.734, 6.355], [2.579, 9.688, 9.678], [1.755, 5.567, 12.53], [5.808, 9.235, 9.777], [2.69, 1.112, 6.511], [7.226, 7.017, 10.937], [1.535, 6.207, 15.157], [0.93, 0.34, 12.076], [4.728, 9.226, 10.996], [3.12, 9.123, 11.095], [8.066, 5.465, 8.946], [5.744, 1.701, 11.7], [8.111, 1.003, 12.294], [8.619, 6.443, 6.392], [5.19, 9.317, 8.279], [2.451, 5.576, 8.702], [8.099, 9.102, 6.058], [5.628, 3.51, 21.667], [4.158, 7.01, 23.054], [2.862, 1.763, 23.429], [9.774, 8.606, 16.401], [5.304, 8.76, 23.48], [7.155, 5.357, 19.808], [3.725, 8.046, 15.724], [8.157, 3.511, 21.477], [5.704, 4.313, 13.224], [6.744, 5.26, 21.958], [1.493, 1.763, 21.954], [1.843, 1.876, 19.832], [6.58, 3.473, 17.834], [2.477, 4.523, 17.433], [1.495, 8.762, 21.952], [2.909, 3.559, 19.266], [10.556, 1.76, 23.481], [7.811, 0.096, 19.28], [9.519, 5.852, 16.206], [2.863, 8.765, 23.427], [2.861, 5.266, 23.428], [4.158, 0.01, 23.057], [8.154, 3.222, 19.313], [3.996, 1.908, 18.39], [5.53, 1.783, 17.118], [6.43, 8.502, 16.201], [6.762, 1.751, 19.941], [10.133, 6.862, 18.743], [8.314, 7.393, 15.895], [2.908, 7.012, 21.47], [4.445, 6.891, 17.921], [5.302, 5.259, 23.479], [4.512, 0.165, 16.056], [8.112, 5.263, 23.433], [9.051, 1.569, 18.82], [0.397, 8.701, 17.986], [0.378, 3.512, 21.668], [6.924, 8.706, 19.856], [0.379, 7.012, 21.666], [10.556, 8.762, 23.48], [9.408, 7.011, 23.06], [3.09, 4.442, 14.531], [5.26, 5.288, 16.117], [0.294, 5.312, 17.583], [2.366, 2.015, 15.128], [5.908, 5.394, 18.2], [4.156, 3.509, 23.058], [8.158, 0.012, 21.475], [1.906, 8.681, 19.779], [8.114, 1.763, 23.434], [8.159, 7.01, 21.475], [2.759, 0.163, 19.196], [1.755, 5.283, 19.795], [6.745, 1.762, 21.959], [7.699, 3.49, 15.019], [9.318, 9.161, 19.132], [6.874, 0.807, 14.863], [2.907, 0.012, 21.471], [5.63, 0.012, 21.667], [9.41, 0.01, 23.058], [0.379, 0.012, 21.663], [1.493, 5.263, 21.954], [8.3, 7.268, 19.43], [5.304, 1.76, 23.484], [6.746, 8.761, 21.957], [2.956, 6.872, 19.369], [5.632, 7.01, 21.666], [9.408, 3.511, 23.061], [8.113, 8.764, 23.432], [3.246, 6.075, 16.289], [2.905, 3.512, 21.473], [10.555, 5.262, 23.482], [0.66, 1.432, 13.198], [8.314, 0.396, 14.078], [0.331, 3.208, 16.449], [6.468, 4.671, 14.72], [6.609, 0.268, 17.668], [4.249, 9.406, 18.456], [7.427, 6.73, 17.669], [4.917, 2.757, 15.357], [1.859, 7.045, 17.623], [9.696, 4.271, 18.764], [2.35, 10.012, 12.234], [0.566, 2.343, 14.956], [4.828, 9.06, 16.728], [8.342, 9.177, 14.276], [4.371, 4.942, 19.466], [7.351, 6.234, 14.429]]}, "run_times": ["melt and quench of 2 cells with the learned potential PET-MAD, 64 runs (160 atoms): 2,167 to 4,503 s each on 4 vCPUs (AMD EPYC, Intel Xeon).", "r²SCAN relaxation, 128 runs (160 atoms): 120 to 863 s each on 16 vCPUs (AMD EPYC, Intel Xeon).", "HSE06 single point, 4 runs (160 atoms): 440 to 1,287 s each on 16 vCPUs (AMD EPYC, Intel Xeon)."]}